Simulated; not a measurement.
{"formula": "CdAlNpO6", "space_group": "P-31c", "property": "effective masses", "method": {"name": "r²SCAN without spin–orbit coupling or phonons, as the bare bands' conductivity masses, averaged over each edge's carriers at 300 K", "program": "The DFT code and BoltzTraP2 26.3.1"}, "notes": ["A carrier's mass is the harmonic mean over directions.", "The distance to the next band is the least at one k-point, among the states within 0.1 eV of the edge.", "A density-of-states mass gives the effective density of states at 300 K, and can lie under the conductivity mass where a band isn't parabolic.", "In reality an actinide's 5f bands are much changed by spin–orbit coupling and by correlation, which are left out, so the figures for any edge that is made of them are only a rough guide.", "The remaining notes are on the crystal's structure and ground state.", "Where empty 5f levels set the gap, that in r²SCAN can be far narrower than a hybrid functional's, and we haven't tested it against measurement.", "With spin–orbit coupling a gap in r²SCAN is usually too narrow, so it needn't be nearer the real one than the gap without."], "caution": "Some of these results are doubtful; see the notes after them.", "values": {"electron_mass_mₑ": 21, "electron_masses_by_direction_mₑ": {"in the ab plane": 17, "along c": 42}, "electron_density_of_states_mass_mₑ": 14, "effective_density_of_conduction_states_at_300_K_per_cm3": 1.4e+21, "conduction_bottom_at": "Γ", "distance_to_the_next_conduction_band_eV": 0.0, "hole_mass_mₑ": 1.6, "hole_masses_by_direction_mₑ": {"in the ab plane": 1.3, "along c": 3.1}, "hole_density_of_states_mass_mₑ": 3.6, "effective_density_of_valence_states_at_300_K_per_cm3": 1.7e+20, "valence_top_at": "M", "distance_to_the_next_valence_band_eV": 0.1}, "structure": {"cell": {"a": 5.208, "c": 9.512}, "sites": [["Cd", "2b", 0, 0, 0], ["Al", "2c", "1/3", "2/3", 0.25], ["Np", "2d", "2/3", "1/3", 0.25], ["O", "12i", 0.0154, 0.3696, 0.1412]], "relaxed_in": "r²SCAN", "starting_structure": "a calculated one from the Alexandria database"}, "ground_state": {"method": "r²SCAN", "program": "dft", "energy_above_hull_meV_per_atom": 116, "magnetic_order": "none"}, "notes_on_the_results": {"notes": ["The gap of these bands, 0.99 eV, is well under HSE06's with spin–orbit coupling, 2.42, so their edges may be other states than the real ones, or have other shapes."], "on_the_method": {"known_error": "We have no test on bands as narrow as its electrons', whose masses depend strongly on the functional, and whose real carriers often hop as small polarons."}}, "run_times": {"this_property": ["r²SCAN single point with band energies, 2 runs (18 atoms, 48 k-points): 15 s (bands at 35 k-points) and 29 s (bands at 40 k-points) on 4 vCPUs (Intel Xeon).", "r²SCAN single point with band energies, 3 runs (18 atoms, 48 k-points): from 18 s (bands at 167 k-points) to 49 s (bands at 320 k-points) on 16 vCPUs (Intel Xeon), summing to 1.7 min.", "BoltzTraP2, band interpolation and Boltzmann transport (18 atoms, 5 bands, 202 irreducible k-points): 5 s on 4 vCPUs (AMD EPYC).", "Together these used 30 vCPU-minutes."]}}